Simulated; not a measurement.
{"formula": "V3Ni4As4", "space_group": "Pm", "property": "orbital make-up of the electronic states", "method": {"name": "r²SCAN, with Löwdin's projections of the states", "program": "our DFT code", "known_error": "In our tests on 61 crystals, our DFT code and VASP agreed within 0.05 eV on a centre and 1 point on a share nine times in ten, but another choice of orbitals often changes a share by 10 to 60% of itself, and typically moves a centre by 0.1 eV, or by 0.3 for an early metal's d and 0.7 for a metal's p."}, "notes": ["Our DFT code projects the states on free atoms' orbitals, made orthogonal by Löwdin's method, and our own script averages over energy, so counts and shares are approximate.", "A shell's centre is the mean energy of the middle 80% of its filled states, over all its element's atoms, and its marks are the means around their 10% and 90% points. Its count includes its share of the bonds, so a formally empty shell has one too.", "Energies are from the Fermi level, and states are counted down to −12 eV, or −17 for V 3d, As 4s and As 4p. A shell may have gaps between its marks, so its centre is a mean and needn't be a level. Weight in a distant band can pull a mark far out, and the centre too.", "Densities of states are of both spins, and are converged to about 5%, except beside narrow peaks and in dips. Those at the Fermi level are averaged over about 0.1 eV, so beside a steep edge they take in its tail.", "The rest of the states lies in shells that aren't named, such as most elements' outer s, or in no orbital, as between the atoms. Most metals' empty p shells aren't projected on, so their neighbours' counts and shares take in part of that weight.", "The remaining notes are on the crystal's structure and ground state.", "r²SCAN can give a metal moments that are too large, or that the real one lacks, and can choose the wrong order."], "values": {"filled_shells": {"V 3d": {"electrons_per_atom": 4.0, "centre_eV": -2.02, "lower_mark_eV": -5.3, "upper_mark_eV": -0.5}, "Ni 3d": {"electrons_per_atom": 8.8, "centre_eV": -2.54, "lower_mark_eV": -4.5, "upper_mark_eV": -1.2}, "As 4s": {"electrons_per_atom": 1.6, "centre_eV": -12.46, "lower_mark_eV": -13.5, "upper_mark_eV": -8.5}, "As 4p": {"electrons_per_atom": 3.9, "centre_eV": -4.72, "lower_mark_eV": -6.8, "upper_mark_eV": -1.7}}, "states_at_the_fermi_level_per_eV_per_atom": 0.45, "mean_states_per_eV_per_atom_in_ranges_from_the_fermi_level": {"−1.5 to 0 eV": 0.75, "−0.3 to 0 eV": 0.3, "0 to 0.3 eV": 0.7, "0 to 1.5 eV": 0.67}, "shares_at_the_fermi_level_percent": {"V 3d": 52, "Ni 3d": 31, "As 4p": 13, "As 4s": 1, "the rest": 3}, "states_at_the_fermi_level_per_eV_per_atom_of_its_element": {"V 3d": 0.86, "Ni 3d": 0.39, "As 4s": 0.012, "As 4p": 0.16}}, "structure": {"cell": {"a": 6.007, "b": 3.704, "c": 6.915, "beta": 90.89}, "sites": [["V", "1a", 0, 0, 0], ["V", "1a", 0.4902, 0, 0.1343], ["V", "1b", 0.5538, 0.5, 0.4947], ["Ni", "1a", 0.4009, 0, 0.7581], ["Ni", "1a", 0.8796, 0, 0.3747], ["Ni", "1b", 0.1792, 0.5, 0.252], ["Ni", "1b", 0.6608, 0.5, 0.8742], ["As", "1a", 0.2596, 0, 0.4463], ["As", "1a", 0.791, 0, 0.6941], ["As", "1b", 0.2678, 0.5, 0.921], ["As", "1b", 0.7862, 0.5, 0.1895]], "relaxed_in": "r²SCAN", "starting_structure": "a calculated one from the Open Quantum Materials Database"}, "ground_state": {"method": "r²SCAN", "program": "our DFT code", "energy_above_hull_meV_per_atom": 0, "magnetic_order": "ferrimagnetic"}, "notes_on_the_results": {"notes": ["Within 1.5 eV of the Fermi level the density of states, per eV and atom and averaged over about 0.1 eV, is highest (1.11) at −0.95 eV. Within 1.5 eV of the Fermi level it is lowest (0.28) at −0.15 eV."]}, "run_times": {"this_property": ["Our DFT code, r²SCAN single point with density of states (11 atoms, 300 k-points, 1,980-point k-mesh for the density of states, spin-polarised): 3.0 min on 16 vCPUs (AMD EPYC)."]}}